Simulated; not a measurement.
{"formula": "MgPd9Te2", "space_group": "P4/mmm", "property": "orbital make-up of the electronic states", "method": {"name": "r²SCAN, with Löwdin's projections of the states", "program": "our DFT code", "known_error": "In our tests on 61 crystals, our DFT code and VASP agreed within 0.05 eV on a centre and 1 point on a share nine times in ten, but another choice of orbitals often changes a share by 10 to 60% of itself, and typically moves a centre by 0.1 eV, or by 0.3 for an early metal's d and 0.7 for a metal's p."}, "notes": ["Our DFT code projects the states on free atoms' orbitals, made orthogonal by Löwdin's method, and our own script averages over energy, so counts and shares are approximate.", "A shell's centre is the mean energy of the middle 80% of its filled states, over all its element's atoms, and its marks are the means around their 10% and 90% points. Its count includes its share of the bonds, so a formally empty shell has one too.", "Energies are from the Fermi level, and states are counted down to −12 eV, or −17 for Te 5s and Te 5p. A shell may have gaps between its marks, so its centre is a mean and needn't be a level. Weight in a distant band can pull a mark far out, and the centre too.", "Densities of states are of both spins, and are converged to about 5%, except beside narrow peaks and in dips. Those at the Fermi level are averaged over about 0.1 eV, so beside a steep edge they take in its tail.", "The rest of the states lies in shells that aren't named, such as most elements' outer s, or in no orbital, as between the atoms. Most metals' empty p shells aren't projected on, so their neighbours' counts and shares take in part of that weight.", "These states are calculated without spin–orbit coupling, which would split Te 5p."], "structure": {"cell": {"a": 4.031, "c": 11.967}, "sites": [["Mg", "1a", 0, 0, 0], ["Pd", "1c", 0.5, 0.5, 0], ["Pd", "2e", 0, 0.5, 0.5], ["Pd", "2h", 0.5, 0.5, 0.3364], ["Pd", "4i", 0, 0.5, 0.1622], ["Te", "2g", 0, 0, 0.3218]], "relaxed_in": "r²SCAN", "starting_structure": "a calculated one from the Alexandria database"}, "values": {"filled_shells": {"Pd 4d": {"electrons_per_atom": 9.4, "centre_eV": -2.71, "lower_mark_eV": -4.7, "upper_mark_eV": -1.0}, "Te 5s": {"electrons_per_atom": 1.8, "centre_eV": -12.41, "lower_mark_eV": -13.6, "upper_mark_eV": -3.0}, "Te 5p": {"electrons_per_atom": 3.8, "centre_eV": -5.47, "lower_mark_eV": -7.0, "upper_mark_eV": -1.4}}, "states_at_the_fermi_level_per_eV_per_atom": 0.68, "mean_states_per_eV_per_atom_in_ranges_from_the_fermi_level": {"−1.5 to 0 eV": 1.02, "−0.3 to 0 eV": 0.68, "0 to 0.3 eV": 0.59, "0 to 1.5 eV": 0.41}, "shares_at_the_fermi_level_percent": {"Pd 4d": 65, "Te 5p": 24, "Te 5s": 2, "the rest": 9}, "states_at_the_fermi_level_per_eV_per_atom_of_its_element": {"Pd 4d": 0.59, "Te 5s": 0.07, "Te 5p": 1.0}}, "ground_state": {"method": "r²SCAN", "program": "our DFT code", "energy_above_hull_meV_per_atom": 88, "magnetic_order": "none"}, "notes_on_the_results": {"notes": ["Within 1.5 eV of the Fermi level the density of states, per eV and atom and averaged over about 0.1 eV, is highest (2.12) at the lower end of that range. Within 1.5 eV of the Fermi level it is lowest (0.23) at the upper end of that range."]}, "run_times": {"this_property": ["Our DFT code, r²SCAN single point with density of states (12 atoms, 243 k-points, 1,536-point k-mesh for the density of states): 15 s on 16 vCPUs (AMD EPYC)."]}}